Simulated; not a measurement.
{"formula": "La6Pd2In", "space_group": "Immm", "property": "Bader charges", "method": {"name": "r²SCAN, with Bader's analysis of the density", "program": "our DFT code", "known_error": "In our tests on over 100 crystals, our DFT code's and VASP's mean charges of an element differed by 0.01 e in the median, and by about 0.3 e at most, in perchlorates, where our DFT code's match a calculation with all the electrons."}, "notes": ["Sites are numbered by element in the order of the structure's list, and are given only where an element's atoms differ by 0.05 e or more.", "A Bader charge is not an oxidation state: in a salt it's usually smaller, and in an alloy it also counts how the atoms share the space.", "Our own script averages the atoms' charges, and gives any maximum of the density on a bond between two like atoms of a non-metal or metalloid to those atoms.", "Electrons between the atoms, as in an electride, count as an atom's unless the density has a maximum there."], "values": {"mean_charges_e": {"La": 0.87, "Pd": -1.73, "In": -1.77}, "charges_of_unlike_sites_e": {"La1": 0.65, "La2": 0.97, "La3": 0.99, "Pd1": -1.7, "Pd2": -1.76, "In1": -2.0, "In2": -1.54}, "mean_basin_volumes_Å3": {"La": 30.4, "Pd": 30.0, "In": 42.3}}, "structure": {"cell": {"a": 9.762, "b": 10.67, "c": 10.94}, "sites": [["La", "8l", 0, 0.3083, 0.238], ["La", "8m", 0.1892, 0, 0.1652], ["La", "8n", 0.2916, 0.3264, 0], ["Pd", "4g", 0, 0.1975, 0], ["Pd", "4i", 0, 0, 0.3649], ["In", "2b", 0, 0.5, 0.5], ["In", "2d", 0.5, 0, 0.5]], "relaxed_in": "r²SCAN", "starting_structure": "a calculated one from the Alexandria database"}, "ground_state": {"method": "r²SCAN", "program": "our DFT code", "energy_above_hull_meV_per_atom": 28, "magnetic_order": "none"}, "run_times": {"this_property": ["Our DFT code, r²SCAN single point with Bader charges (18 atoms, 192 k-points): 53 s on 16 vCPUs (Intel Xeon)."]}}